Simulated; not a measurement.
{"formula": "YbB6", "space_group": "Pm-3m", "property": "sound speeds, the Debye temperature, and rough estimates of the thermal conductivity", "method": {"name": "Christoffel's equation for sound, starting from the crystal as relaxed in optB88-vdW", "program": "VASP 6.6.1", "run_in": "optB88-vdW", "by_quantity": ["Debye temperature, longitudinal speed of sound, transverse speed of sound: optB88-vdW, from the elastic constants"], "in_general": "The elastic constants, from strained cells in the ground state's own method, give the speeds and the Debye temperature. Cahill's model gives the conductivity of a glass, and Slack's formula a rough one for the crystal, with no scattering calculated and the anharmonicity guessed from Poisson's ratio. In our test on 51 measured crystals, with r²SCAN's elastic constants, Slack's was typically off by a factor of 2.6, either way. The ground state's own program gives the stresses. Our own scripts fit the elastic constants to them, and apply the published formulas."}, "structure": {"cell": {"a": 4.116}, "sites": [["Yb", "1a", 0, 0, 0], ["B", "6f", 0.2, 0.5, 0.5]], "relaxed_in": "optB88-vdW", "starting_structure": "a calculated one from the Materials Project"}, "values": {"longitudinal_sound_speed_of_a_polycrystal_in_km/s": 6.86, "shear_sound_speed_of_a_polycrystal_in_km/s": 3.82, "Debye_mean_of_the_sound_speeds_in_km/s": 3.89, "highest_sound_speed_in_any_direction_in_km/s": 8.84, "lowest_sound_speed_in_any_direction_in_km/s": 2.59, "acoustic_impedance_of_a_polycrystal_in_MRayl": 38.9, "Debye_temperature_from_the_elastic_constants_in_K": 538, "least_lattice_thermal_conductivity_at_300_K_by_Cahill's_model_in_W/(m_K)": 1.38, "lattice_thermal_conductivity_at_300_K_by_Slack's_formula_in_W/(m_K)": null}, "notes_on_the_results": {"notes": ["Sound, from the elastic constants by VASP's optB88-vdW: in a polycrystal 6.86 km/s lengthwise and 3.82 in shear, from a bulk modulus of 156 GPa, a shear modulus of 82.8 GPa and a density of 5.67 g/cm³. Its acoustic impedance is 38.9 MRayl.", "The three waves' speeds in km/s are 8.84, 2.59 and 2.59 along a. Over all directions they range from 2.59 to 8.84.", "Debye temperature: 538 K, from a mean speed of 3.89 km/s, which is over the single crystal's directions and weights the slowest waves most.", "Cahill's model gives 1.38 W/(m K) at 300 K for the conductivity that its lattice would have as a glass, which is roughly the least that it could have.", "In optB88-vdW it is a metal, whose electrons carry and scatter heat, so Slack's estimate is left out."]}, "run_times": {"this_calculation": ["The learned potential PET-OMat, finite-difference Hessian to precondition DFT's relaxation, 2 runs (7 atoms): 10 to 11 s each on 4 vCPUs (Intel Xeon).", "VASP, optB88-vdW relaxation in a fixed cell for the elastic constants, 2 runs (7 atoms, 17×17×17 k-mesh, 3 steps): 18 min each on 16 vCPUs (AMD EPYC).", "Together these used 9.6 vCPU-hours."]}}